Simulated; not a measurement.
{"formula": "C7H7ClCoN2O4", "space_group": "C2/c", "property": "one free layer's structure and bands, and the energy to peel it off the crystal", "method": {"name": "r²SCAN+rVV10, with HSE06 for the gap that is marked so", "program": "dft", "known_error": "Layers with moments or a Hubbard U are all but untested against measurement, and in our tests of r²SCAN+rVV10 on others its exfoliation energies lay within the wide scatter of measurements for three crystals and 35% under the one measurement for a fourth, the gaps of 11 monolayers were on average a fifth narrower than tunnelling spectra give on a substrate (which itself narrows them), and the ionisation energies of three dichalcogenides were within 0.15 eV of the usual values on a substrate, so that with the narrow gaps their affinities came out 0.4 to 0.6 eV too large, while wide-gap BN's ionisation energy was 1.5 eV too small. Those tests were all without HSE06."}, "notes": ["The layer's values leave out spin–orbit coupling.", "The free layer keeps the order of spins that it has within the crystal, and no other was tried.", "The shortest contact between the crystal's layers is O–H.", "The layer was relaxed with about 14 Å of vacuum between its images, keeping its symmetry, and wasn't tested for distortions or unstable vibrations. Its cell is converged to about 0.3% by its stress, with any steps made between relaxations in fixed cells.", "The space group and the ground state are the bulk crystal's, as are the sizes of the errors in the later notes, though their warnings about the method hold for the layer too.", "The remaining notes are on the crystal's structure and ground state.", "Without a U, the gap in r²SCAN+rVV10 of a compound with moments on an open d shell can be several times too narrow.", "r²SCAN+rVV10 can choose the wrong magnetic order, or give one to a crystal that really has none."], "caution": "Some of these results are doubtful; see the notes after them.", "structure": {"free_layer": {"layer_group_in_its_standard_setting": "p112/a", "cell": {"a": 7.448, "b": 8.024, "gamma": 115.86}, "columns": ["element", "x", "y", "height_Å", "moment_within_its_sphere_μB"], "atoms": [["Co", 0.0, 0.0, 0.0, 2.56], ["Co", 0.0, 0.5, 0.0, 2.56], ["C", 0.4896, 0.1616, -4.185, 0.0], ["C", 0.5104, 0.3384, -4.185, 0.0], ["C", 0.4539, 0.9308, -2.37, 0.0], ["C", 0.5461, 0.5692, -2.37, 0.0], ["C", 0.5, 0.25, -2.091, 0.0], ["C", 0.274, 0.8476, -1.419, 0.0], ["C", 0.726, 0.6524, -1.419, 0.0], ["C", 0.274, 0.3476, 1.419, 0.0], ["C", 0.726, 0.1524, 1.419, 0.0], ["C", 0.5, 0.75, 2.091, 0.0], ["C", 0.4539, 0.4309, 2.37, 0.0], ["C", 0.5461, 0.0692, 2.37, 0.0], ["C", 0.4896, 0.6616, 4.185, 0.0], ["C", 0.5104, 0.8384, 4.185, 0.0], ["O", 0.174, 0.9364, -1.276, 0.03], ["O", 0.826, 0.5636, -1.276, 0.03], ["O", 0.2508, 0.6964, -0.909, 0.03], ["O", 0.7492, 0.8036, -0.909, 0.03], ["O", 0.2508, 0.1964, 0.909, 0.03], ["O", 0.7492, 0.3036, 0.909, 0.03], ["O", 0.174, 0.4364, 1.276, 0.03], ["O", 0.826, 0.0636, 1.276, 0.03], ["N", 0.4844, 0.1102, -2.87, 0.0], ["N", 0.5156, 0.3898, -2.87, 0.0], ["N", 0.4844, 0.6102, 2.87, 0.0], ["N", 0.5156, 0.8898, 2.87, 0.0], ["H", 0.479, 0.0692, -4.991, 0.0], ["H", 0.521, 0.4308, -4.991, 0.0], ["H", 0.4248, 0.8387, -3.225, 0.0], ["H", 0.5752, 0.6613, -3.225, 0.0], ["H", 0.4118, 0.5594, -1.862, 0.0], ["H", 0.5882, 0.9406, -1.862, 0.0], ["H", 0.5, 0.25, -1.013, 0.0], ["H", 0.5, 0.75, 1.013, 0.0], ["H", 0.4118, 0.0594, 1.862, 0.0], ["H", 0.5882, 0.4406, 1.862, 0.0], ["H", 0.4248, 0.3387, 3.225, 0.0], ["H", 0.5752, 0.1613, 3.225, 0.0], ["H", 0.479, 0.5692, 4.991, 0.0], ["H", 0.521, 0.9308, 4.991, 0.0], ["Cl", 0.0, 0.25, -1.565, 0.09], ["Cl", 0.0, 0.75, 1.565, 0.09]], "relaxed_in": "r²SCAN+rVV10"}, "bulk_crystal": {"cell": {"a": 7.548, "b": 16.246, "c": 7.995, "beta": 115.07}, "sites": [["Co", "4a", 0, 0, 0], ["C", "4e", 0, 0.3761, 0.25], ["C", "8f", 0.0098, 0.2468, 0.3387], ["C", "8f", 0.0475, 0.3576, 0.5707], ["C", "8f", 0.2256, 0.4146, 0.6538], ["O", "8f", 0.1779, 0.0741, 0.4377], ["O", "8f", 0.2444, 0.057, 0.1901], ["N", "8f", 0.0156, 0.328, 0.39], ["H", "4e", 0, 0.4424, 0.25], ["H", "8f", 0.0212, 0.1972, 0.4324], ["H", "8f", 0.0827, 0.3897, 0.9353], ["H", "8f", 0.073, 0.304, 0.6599], ["Cl", "4e", 0, 0.8983, 0.25]], "relaxed_in": "r²SCAN+rVV10", "starting_structure": "a measured one from the Crystallography Open Database"}}, "values": {"exfoliation_energy_meV_per_Å2": 29.8, "exfoliation_energy_meV_per_atom": 37, "layer_band_gap_eV": 1.64, "layer_gap_is_direct": true, "layer_valence_top_at": "Γ", "layer_conduction_bottom_at": "Γ", "layer_band_gap_hse06_eV": 3.98, "layer_ionisation_energy_eV": 2.98, "layer_electron_affinity_eV": 1.34, "layer_magnetic_order": "ferromagnetic", "layer_net_moment_μB_per_formula_unit": 3.0, "layer_thickness_between_outermost_nuclei_Å": 9.98, "layer_strain_when_freed_percent": {"least": -2.0, "greatest": 0.4}, "layer_spacing_in_the_crystal_Å": 8.12, "shortest_contact_between_layers_Å": 2.31}, "ground_state": {"method": "r²SCAN+rVV10", "program": "dft", "energy_above_hull_meV_per_atom": 206, "magnetic_order": "ferromagnetic", "kind_of_order_is_decided_in_this_method": false}, "notes_on_the_results": {"notes": ["The crystal's layers may have a better stacking, from which peeling would take more, but the search for it didn't settle.", "Where the edges lie is less sure than the gap, since other valleys may come close.", "In HSE06, by the DFT code, at the same positions and without spin–orbit coupling, the layer's gap is 3.98 eV. The crystal's gap in HSE06 is 4.41 eV.", "The lowest empty level lies so near the vacuum's that it may be a diffuse state, which spreads out from the layer's faces. Its depth, and so the gap and the affinity, can depend much on the functional.", "The remaining notes are on the crystal's structure and ground state.", "The magnetic order is undecided, since the lowest states are too close to rank with confidence."]}, "run_times": {"this_property": ["r²SCAN+rVV10 single point, 6 runs (44 atoms, spin-polarised): from 19 s to 28 s (both of those: 36 k-points) on 16 vCPUs (AMD EPYC), summing to 2.3 min.", "r²SCAN+rVV10 relaxation in a fixed cell, 5 runs (44 atoms, 9 k-points, spin-polarised, cell with vacuum): from 31 s (7 steps) to 45 s (8 steps) on 16 vCPUs (AMD EPYC), summing to 3.2 min.", "r²SCAN+rVV10 single point with band energies, 2 runs (44 atoms, 9 k-points, spin-polarised, cell with vacuum): 33 s (bands at 11 k-points) and 61 s (bands at 55 k-points) on 16 vCPUs (AMD EPYC).", "HSE06 single point with band energies (44 atoms, 6 k-points, bands at 1 k-point, spin-polarised, cell with vacuum): 81 s on 32 vCPUs (AMD EPYC).", "HSE06 single point (44 atoms, 20 k-points, spin-polarised): 1.9 min on 16 vCPUs (AMD EPYC).", "Together these used 3.1 vCPU-hours."]}}